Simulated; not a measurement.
{"formula": "Zr4C2SbP", "space_group": "P-6m2", "property": "electric field gradients and quadrupole couplings", "method": {"name": "r²SCAN", "program": "dft", "known_error": "In our tests on 74 crystals, 83 quadrupole couplings of various elements lay typically 10% from the measured ones, and within 25% four times in five, though small ones can be far off."}, "notes": ["The gradients are for atoms at rest. Vzz is the tensor's principal value of largest size. A coupling is the size of eQVzz/h, for the isotope's tabulated quadrupole moment Q (Stone, IAEA, INDC(NDS)-0833, 2021). A site's number counts its element's sites in the structure's order.", "Spin–orbit coupling is left out, which can move the gradients at and beside Sb. In our tests it moved some heavy elements' by next to nothing, and Bi's in Bi₂Se₃ by over half.", "At Zr1, Zr2, C and P, a coarser mesh of k-points may change the gradient by up to a quarter, or by 0.04 × 10²¹ V/m² where it is small."], "structure": {"cell": {"a": 3.449, "c": 13.128}, "sites": [["Zr", "2g", 0, 0, 0.3648], ["Zr", "2h", "1/3", "2/3", 0.174], ["C", "2i", "2/3", "1/3", 0.2667], ["Sb", "1a", 0, 0, 0], ["P", "1d", "1/3", "2/3", 0.5]], "relaxed_in": "r²SCAN", "starting_structure": "a calculated one from the Open Quantum Materials Database"}, "values": {"sites": {"Zr1": {"Vzz_1e21_V_per_m2": -2.04, "asymmetry": 0.0, "isotope": "91Zr", "quadrupole_coupling_size_MHz": 8.67, "highest_NQR_line_MHz": 2.6}, "Zr2": {"Vzz_1e21_V_per_m2": 2.54, "asymmetry": 0.0, "isotope": "91Zr", "quadrupole_coupling_size_MHz": 10.8, "highest_NQR_line_MHz": 3.24}, "C": {"Vzz_1e21_V_per_m2": 0.16, "asymmetry": 0.0}, "Sb": {"Vzz_1e21_V_per_m2": -25.0, "asymmetry": 0.0, "Vzz_axis": "along c", "isotope": "121Sb", "quadrupole_coupling_size_MHz": 328, "highest_NQR_line_MHz": 98.5}, "P": {"Vzz_1e21_V_per_m2": -0.79, "asymmetry": 0.0}}}, "ground_state": {"method": "r²SCAN", "program": "dft", "energy_above_hull_meV_per_atom": 72, "magnetic_order": "none"}, "notes_on_the_results": {"notes": ["By Löwdin's projections, Sb's p orbital along the axis of Vzz holds 1.35 electrons, and the two across it 1.11 each on average. These counts move charge from anions to cations, so they compare only between sites with like neighbours, and to about 0.03 electron. In our tests such counts followed large changes of a gradient, but not always those of about 10%."]}, "run_times": {"this_property": ["r²SCAN single point with electric field gradients (8 atoms, 4,032 k-points): 9 s on 16 vCPUs (AMD EPYC).", "r²SCAN single point with electric field gradients (8 atoms, 1,620 k-points): 24 s on 4 vCPUs (Intel Xeon).", "r²SCAN single point (8 atoms, 784 k-points): 25 s on 4 vCPUs (Intel Xeon).", "Together these used 5.7 vCPU-minutes."]}}